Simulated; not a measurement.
{"formula": "Ca2AuZnSn2", "space_group": "P-6m2", "property": "relaxed structure and formation energy", "method": {"name": "r²SCAN", "program": "dft", "known_error": "On alloys and other crystals with few anions or none in our tests, it missed measured formation enthalpies by 0.05 eV per atom and volumes by 1.5% on average. Its competing phases and elements may have used any of our builds. Put on one zero, their energies agreed within 0.13 meV per atom in nine of ten, but about one magnetic run in fifty ended in another state."}, "notes": ["A learned potential took the relaxation's first steps, and DFT finished it. No distortion of lower symmetry was looked for, except any that an order of spins or orbitals brings, so the crystal may be unstable against one.", "The values with spin–orbit coupling rest on a further run, with no atom moved. All the others leave it out.", "The hull is built from a list of measured and predicted phases of these elements, in the same method. Most of those were relaxed by a learned potential and then loosely by DFT, which in a few left the potential's cell as it was.", "In our tests the cohesive energies of 22 transition metals missed by 0.4 eV per atom on average, and a compound carries its elements' errors in proportion.", "The states at the Fermi level are averaged over about 0.1 eV.", "A label such as Sn1 counts that element's sites, in the structure's order.", "The formation energy is relative to fcc Ca, fcc Au, hcp Zn and grey Sn.", "Our list of phases has no other structure of this formula, so none was compared.", "r²SCAN puts grey tin, the reference for Sn, about 0.1 eV per atom too far below white tin, the metal (against the real difference in Mehl et al., arXiv:2010.07168). So a metal's formation energy can be about 0.1 eV too high for each Sn atom, as our fit to measured intermetallics also finds, with a wide scatter. That changes its energy above the hull only where elemental Sn is a competing phase."], "values": {"formation_energy_eV_per_atom": -0.636, "energy_above_hull_meV_per_atom": 60, "cohesive_energy_eV_per_atom": 3.23, "band_gap_eV": 0.0, "states_at_fermi_level_per_eV_per_atom": 0.49, "unenhanced_sommerfeld_coefficient_mJ_per_K2_per_mol_of_atoms": 1.15, "density_g_per_cm3": 6.44, "volume_Å3_per_atom": 24.91, "magnetic_order": "none", "formation_energy_with_spin_orbit_eV_per_atom": -0.643, "band_gap_with_spin_orbit_eV": 0.0, "states_at_fermi_level_with_spin_orbit_per_eV_per_atom": 0.49, "dimensions_of_bonding": 3, "is_polar": false, "nearest_neighbours_Å": {"Au–Sn": 2.68, "Zn–Sn": 2.68, "Ca–Au": 3.31}, "neighbours": {"Ca": "3 Au at 3.31 Å, 6 Sn (3 at 3.31 and 3 at 3.38 Å), 3 Zn at 3.38 Å and 1 Ca at 3.89 Å", "Au": "3 Sn at 2.68 Å and 6 Ca at 3.31 Å", "Zn": "3 Sn at 2.68 Å and 6 Ca at 3.38 Å", "Sn1": "3 Zn at 2.68 Å and 6 Ca at 3.38 Å", "Sn2": "3 Au at 2.68 Å and 6 Ca at 3.31 Å"}, "lowest_mixture_of_other_formulas": [{"formula": "CaAuSn", "space_group": "Pnma", "share_of_atoms": 0.5, "formation_energy_eV_per_atom": -0.802, "structure_is_from": "the Materials Project"}, {"formula": "CaZnSn", "space_group": "P6_3mc", "share_of_atoms": 0.5, "formation_energy_eV_per_atom": -0.59, "structure_is_from": "the Materials Project"}], "energy_above_that_mixture_meV_per_atom": 60}, "structure": {"cell": {"a": 4.639, "c": 8.021}, "sites": [["Ca", "2g", 0, 0, 0.2426], ["Au", "1c", "1/3", "2/3", 0], ["Zn", "1f", "2/3", "1/3", 0.5], ["Sn", "1d", "1/3", "2/3", 0.5], ["Sn", "1e", "2/3", "1/3", 0]], "relaxed_in": "r²SCAN", "before_relaxation": {"source": "a calculated one from the Open Quantum Materials Database", "space_group": "P-6m2", "cell": {"a": 4.706, "c": 7.825}, "sites": [["Ca", "2g", 0, 0, 0.2418], ["Au", "1c", "1/3", "2/3", 0], ["Zn", "1f", "2/3", "1/3", 0.5], ["Sn", "1d", "1/3", "2/3", 0.5], ["Sn", "1e", "2/3", "1/3", 0]]}}, "notes_on_the_results": {"notes": ["No lower state came from starting with parallel or opposed spins."]}, "run_times": {"relaxation_and_ground_state": ["The learned potential PET-MAD, first guess at the structure, which DFT may not use (6 atoms): 18 s on 4 vCPUs (Intel Xeon).", "r²SCAN single point, 8 runs (6 atoms): from 6 s (75 k-points, spin-polarised) to 16 s (320 k-points, spin-polarised, light settings) on 4 vCPUs (AMD EPYC), summing to 96 s.", "r²SCAN single point, 3 runs (12 atoms, spin-polarised, light settings): from 10 s (192 k-points) to 19 s (160 k-points) on 16 vCPUs (AMD EPYC), summing to 44 s.", "r²SCAN relaxation (6 atoms, 320 k-points, 9 steps): 22 s on 4 vCPUs (AMD EPYC).", "r²SCAN relaxation (6 atoms, 847 k-points, 5 steps): 16 s on 16 vCPUs (AMD EPYC).", "r²SCAN single point with band energies (6 atoms, 405 k-points, bands at 128 k-points): 27 s on 4 vCPUs (AMD EPYC).", "r²SCAN single point with density of states (6 atoms, 196 k-points, 1,568-point k-mesh for the density of states): 22 s on 4 vCPUs (AMD EPYC).", "r²SCAN+SOC single point with density of states (6 atoms, 196 k-points, 1,568-point k-mesh for the density of states): 19 s on 16 vCPUs (AMD EPYC).", "Together these used 33 vCPU-minutes."]}}